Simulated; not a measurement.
{"formula": "KV3Sb5", "space_group": "P6/mmm", "property": "orbital make-up of the electronic states", "method": {"name": "r²SCAN+rVV10, with Löwdin's projections of the states", "program": "our DFT code", "known_error": "In our tests on 61 crystals, our DFT code and VASP agreed within 0.05 eV on a centre and 1 point on a share nine times in ten, but another choice of orbitals often changes a share by 10 to 60% of itself, and typically moves a centre by 0.1 eV, or by 0.3 for an early metal's d and 0.7 for a metal's p."}, "notes": ["Our DFT code projects the states on free atoms' orbitals, made orthogonal by Löwdin's method, and our own script averages over energy, so counts and shares are approximate.", "A shell's centre is the mean energy of the middle 80% of its filled states, over all its element's atoms, and its marks are the means around their 10% and 90% points. Its count includes its share of the bonds, so a formally empty shell has one too.", "Energies are from the Fermi level, and states are counted down to −17 eV. A shell may have gaps between its marks, so its centre is a mean and needn't be a level. Weight in a distant band can pull a mark far out, and the centre too.", "Densities of states are of both spins, and are converged to about 5%, except beside narrow peaks and in dips. Those at the Fermi level are averaged over about 0.1 eV, so beside a steep edge they take in its tail.", "The empty d shell of K isn't projected on, though those of Ca, Sr and Ba are. So the other atoms' figures take in part of that weight, and can read up to about a fifth higher than they would beside one of those three.", "The rest of the states lies in shells that aren't named, such as most elements' outer s, or in no orbital, as between the atoms. Most metals' empty p shells aren't projected on, so their neighbours' counts and shares take in part of that weight.", "These states are calculated without spin–orbit coupling, which would split Sb 5p.", "The remaining notes are on the crystal's structure and ground state.", "A non-collinear magnetic order, of which none was calculated, may be lower.", "r²SCAN+rVV10 can give a metal moments that are too large, or that the real one lacks, and can choose the wrong order."], "caution": "The crystal's structure or ground state is in some doubt; see the notes after the results.", "values": {"filled_shells": {"K 3p": {"electrons_per_atom": 6.0, "centre_eV": -15.51, "lower_mark_eV": -15.6, "upper_mark_eV": -15.5}, "V 3d": {"electrons_per_atom": 4.0, "centre_eV": -1.95, "lower_mark_eV": -4.5, "upper_mark_eV": -0.6}, "Sb 5s": {"electrons_per_atom": 1.7, "centre_eV": -9.64, "lower_mark_eV": -11.3, "upper_mark_eV": -4.8}, "Sb 5p": {"electrons_per_atom": 3.5, "centre_eV": -3.27, "lower_mark_eV": -6.1, "upper_mark_eV": -1.1}}, "states_at_the_fermi_level_per_eV_per_atom": 0.32, "mean_states_per_eV_per_atom_in_ranges_from_the_fermi_level": {"−1.5 to 0 eV": 0.6, "−0.3 to 0 eV": 0.32, "0 to 0.3 eV": 0.38, "0 to 1.5 eV": 0.88}, "shares_at_the_fermi_level_percent": {"V 3d": 59, "Sb 5p": 34, "Sb 5s": 3, "the rest": 5}, "states_at_the_fermi_level_per_eV_per_atom_of_its_element": {"V 3d": 0.57, "Sb 5s": 0.015, "Sb 5p": 0.2}}, "structure": {"cell": {"a": 5.446, "c": 9.036}, "sites": [["K", "1a", 0, 0, 0], ["V", "3g", 0.5, 0, 0.5], ["Sb", "1b", 0, 0, 0.5], ["Sb", "4h", "1/3", "2/3", 0.2465]], "relaxed_in": "r²SCAN+rVV10", "starting_structure": "a calculated one from the Open Quantum Materials Database"}, "ground_state": {"method": "r²SCAN+rVV10", "program": "our DFT code", "energy_above_hull_meV_per_atom": 25, "magnetic_order": "ferrimagnetic", "kind_of_order_is_decided_in_this_method": false}, "notes_on_the_results": {"notes": ["Within 1.5 eV of the Fermi level the density of states, per eV and atom and averaged over about 0.1 eV, is highest (1.40) at the upper end of that range. Within 1.5 eV of the Fermi level it is lowest (0.31) at −0.20 eV.", "The remaining notes are on the crystal's structure and ground state.", "The magnetic order is undecided, since most of the net moment is that of V spins, alone or in chains or layers, on which the other spins' couplings largely cancel, and no order was obtained that differs only in that these alternate.", "In its magnetic order, a distortion strains the crystal by up to 0.5% and shifts atoms by up to 0.01 Å, which is averaged out in the structure that is given."]}, "run_times": {"this_property": ["Our DFT code, r²SCAN+rVV10 single point with density of states (9 atoms, 256 k-points, 1,568-point k-mesh for the density of states, spin-polarised): 60 s on 16 vCPUs (AMD EPYC)."]}}